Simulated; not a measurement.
{"material": "PbZrO₃/SrSnO₃ on PbZrO₃(001)", "family": "junctions of perovskite oxides", "design": {"substrate": "PbZrO3", "face": "001", "first": "PbZrO3", "second": "SrSnO3"}, "junction": "PbZrO₃/SrSnO₃ on PbZrO₃(001)", "structure": "perovskite", "substrate": "PbZrO₃", "face": "(001)", "method": {"program": "dft", "version": "0.2.0 for most permittivities and relaxations of superlattices", "settings": "PAW at 520 eV. Each layer is relaxed in r²SCAN as a strained bulk crystal. Its band edges are those of a dielectric-dependent hybrid, which is PBE0 with its share of exact exchange set once to the inverse of the layer's electronic permittivity in r²SCAN. r²SCAN adds the shifts from a finer k-mesh and from spin–orbit coupling. The potentials at the atoms of an r²SCAN superlattice line up the two layers, whose middles are held while the interfaces relax, and the barriers are the mean of its two interfaces'."}, "check_against_measurements": {"summary": "The barrier for holes was compared with five measured junctions (Schafranek et al., 2011; Treske et al., 2015; Baniecki et al., 2017; Kim et al., 2019; Hoffmann et al., 2026), which are too few for a verdict. Two of the five are photoemission values that their authors think 0.3 and 0.4 eV too small, and two more junctions were left out since laboratories disagree. Its mean error was 0.58 eV in a value, more than the measured values' mean size of 0.34 eV, and 0.43 eV in a change between two junctions, which beats predicting no change (0.73 eV) only through one of the five. Two barriers calculated as 1.1 eV were measured as 0.16 and 0.30 eV, and one calculated as −0.54 eV as 0.15 eV. HSE06, which hadn't been chosen beforehand, did better on the same five, with 0.37 eV in a value and 0.16 eV in a change. The barrier for electrons did worse than predicting no change, with a mean error of 1.2 eV on six junctions, whose values were derived from valence offsets and gaps, or from tunnelling fits that their authors call underestimates (Kim et al., 2017 and 2019; Cho et al., 2021). Alloys and the gaps are unchecked.", "properties": {"barrier for holes": {"bar": "missed, with too few cases, an error in a change of 0.43 eV, against a bar of 0.35 and 0.73 for predicting no change, and an error in a value of 0.58 eV, against a bar of 0.17", "least_change_taken_as_resolved": "0.75 eV"}}, "failed": {"barrier for electrons": "an error in a change of 0.83 eV, against a bar of 0.13 and 0.27 for predicting no change"}}, "warnings": "An alloy is one small ordered cell, the interfaces are undoped, and the atoms don't vibrate. Whether a layer could be grown, or would relax its strain, separate or take another structure, is untested. Each bulk layer keeps a centre of inversion, so a ferroelectric is calculated unpolarised. The superlattice's free planes can polarise. In five junctions with a titanate, barring their moves in the plane changed the r²SCAN line-up by up to 0.05 eV. Relaxed in the DFT code's r²SCAN, eleven alloys' lattice constants lay from 0.1% below to 0.8% above the interpolated ones, so an alloy's strains can be out by that much. Two B cations in equal amounts are in rock-salt order, whose gap may be far from a random alloy's. The layers share an AO plane at one interface and a BO₂ plane at the other, and the barriers are the mean of the two. Those planes leave no charge even where the cations' valences differ, so any electron gas is left out.", "definitions": "The barrier for electrons is the second layer's conduction edge less the first's, and that for holes is the first's valence edge less the second's. Of the four methods, the last is the result, and the only one that the check against measurements speaks of. The substrate only sets the lattice in the plane. Strain is positive under tension, against a lattice that in an alloy is interpolated linearly between calculated ones.", "barriers_from_the_first_layer_into_the_second_eV": {"r²SCAN": {"electrons": -1.428, "holes": 0.654}, "HSE06": {"electrons": -1.494, "holes": 1.021}, "dielectric-dependent hybrid": {"electrons": -1.303, "holes": 1.39}, "that hybrid with spin–orbit coupling": {"electrons": -0.959, "holes": 1.382}}, "calculated_alignment": "staggered (type II)", "layers": [{"material": "PbZrO₃", "is_an_ordered_model_of_an_alloy": false, "strains_along_the_cell_vectors_in_the_plane_percent": [0.0, 0.0], "principal_strains_in_the_plane_percent": [0.0, 0.0], "strain_along_the_growth_percent": -0.1, "mean_bonds_A": {"Zr–O": 2.107}, "mean_B_O_B_angles_degrees": {"in the plane": 157.4, "across the plane": 157.4}, "electronic_permittivity_r2scan": 5.93, "share_of_exact_exchange": 0.169, "orbitals_of_the_edges_r2scan": {"valence": {"O 2p": 0.764, "Pb 6s": 0.226, "Pb 6p": 0.005}, "conduction": {"O 2s": 0.13, "O 2p": 0.056, "Zr 4s": 0.01, "Zr 5s": 0.012, "Zr 4d": 0.181, "Pb 6p": 0.611}}, "gap_eV": {"r²SCAN": 3.12, "HSE06": 3.706, "dielectric-dependent hybrid": 3.826, "that hybrid with spin–orbit coupling": 3.495}, "structure_before_relaxing_A": {"symbols": ["O", "O", "O", "O", "O", "O", "O", "O", "O", "O", "O", "O", "Zr", "Zr", "Zr", "Zr", "Pb", "Pb", "Pb", "Pb"], "cell": [[5.846, 0.0, 0.0], [0.0, 5.846, 0.0], [0.0, 0.0, 8.267]], "positions": [[1.31535, 1.60765, -0.206687], [4.23835, 1.31535, 0.206687], [1.60765, 4.53065, -0.206687], [4.53065, 4.23835, 0.206687], [0.292283, 0.0, 2.06675], [2.630717, 2.923, 2.06675], [1.31535, 1.60765, 4.340187], [4.23835, 1.31535, 3.926813], [1.60765, 4.53065, 4.340187], [4.53065, 4.23835, 3.926813], [-0.292283, 0.0, 6.20025], [3.215283, 2.923, 6.20025], [0.0, 0.0, 0.0], [2.923, 2.923, 0.0], [0.0, 0.0, 4.1335], [2.923, 2.923, 4.1335], [2.923, 0.0, 2.06675], [0.0, 2.923, 2.06675], [2.923, 0.0, 6.20025], [0.0, 2.923, 6.20025]]}, "structure_after_relaxing_A": {"symbols": ["O", "O", "O", "O", "O", "O", "O", "O", "O", "O", "O", "O", "Zr", "Zr", "Zr", "Zr", "Pb", "Pb", "Pb", "Pb"], "cell": [[5.846, 0.0, 0.0], [0.0, 5.846, 0.0], [0.0, 0.0, 8.258414]], "positions": [[1.268742, 1.652184, 7.945999], [4.191742, 1.270816, 0.312415], [1.654258, 4.575184, 7.945999], [4.577258, 4.193816, 0.312415], [0.409885, 0.046191, 2.064603], [2.513115, 2.969191, 2.064603], [1.268742, 1.652184, 4.441622], [4.191742, 1.270816, 3.816792], [1.654258, 4.575184, 4.441622], [4.577258, 4.193816, 3.816792], [5.436115, -0.046191, 6.19381], [3.332885, 2.876809, 6.19381], [0.0, -0.0, 0.0], [2.923, 2.923, 0.0], [0.0, -0.0, 4.129207], [2.923, 2.923, 4.129207], [2.966443, -0.073087, 2.064603], [-0.043443, 2.849913, 2.064603], [2.879557, 0.073087, 6.19381], [0.043443, 2.996087, 6.19381]]}}, {"material": "SrSnO₃", "is_an_ordered_model_of_an_alloy": false, "strains_along_the_cell_vectors_in_the_plane_percent": [2.15, 2.15], "principal_strains_in_the_plane_percent": [2.15, 2.15], "strain_along_the_growth_percent": -1.56, "mean_bonds_A": {"Sn–O": 2.079}, "mean_B_O_B_angles_degrees": {"in the plane": 160.0, "across the plane": 155.2}, "electronic_permittivity_r2scan": 4.07, "share_of_exact_exchange": 0.246, "orbitals_of_the_edges_r2scan": {"valence": {"O 2p": 0.992, "Sr 4p": 0.005}, "conduction": {"O 2s": 0.223, "O 2p": 0.233, "Sn 5s": 0.447, "Sr 4s": 0.007, "Sr 5s": 0.091}}, "gap_eV": {"r²SCAN": 2.346, "HSE06": 3.232, "dielectric-dependent hybrid": 3.913, "that hybrid with spin–orbit coupling": 3.918}, "structure_before_relaxing_A": {"symbols": ["O", "O", "O", "O", "O", "O", "O", "O", "O", "O", "O", "O", "Sn", "Sn", "Sn", "Sn", "Sr", "Sr", "Sr", "Sr"], "cell": [[5.846, 0.0, 0.0], [0.0, 5.846, 0.0], [0.0, 0.0, 7.991387]], "positions": [[1.31535, 1.60765, -0.199773], [4.23835, 1.31535, 0.199773], [1.60765, 4.53065, -0.199773], [4.53065, 4.23835, 0.199773], [0.292316, 0.0, 1.997847], [2.630684, 2.923, 1.997847], [1.31535, 1.60765, 4.195467], [4.23835, 1.31535, 3.79592], [1.60765, 4.53065, 4.195467], [4.53065, 4.23835, 3.79592], [-0.292316, 0.0, 5.99354], [3.215316, 2.923, 5.99354], [0.0, 0.0, 0.0], [2.923, 2.923, 0.0], [0.0, 0.0, 3.995693], [2.923, 2.923, 3.995693], [2.923, 0.0, 1.997847], [0.0, 2.923, 1.997847], [2.923, 0.0, 5.99354], [0.0, 2.923, 5.99354]]}, "structure_after_relaxing_A": {"symbols": ["O", "O", "O", "O", "O", "O", "O", "O", "O", "O", "O", "O", "Sn", "Sn", "Sn", "Sn", "Sr", "Sr", "Sr", "Sr"], "cell": [[5.846, 0.0, 0.0], [0.0, 5.846, 0.0], [0.0, 0.0, 7.967837]], "positions": [[1.310975, 1.609451, 7.669999], [4.233975, 1.313549, 0.297838], [1.612025, 4.532451, 7.669999], [4.535025, 4.236549, 0.297838], [0.428044, 0.092719, 1.991959], [2.494956, 3.015719, 1.991959], [1.310975, 1.609451, 4.281756], [4.233975, 1.313549, 3.686081], [1.612025, 4.532451, 4.281756], [4.535025, 4.236549, 3.686081], [5.417956, -0.092719, 5.975878], [3.351044, 2.830281, 5.975878], [0.0, 0.0, -0.0], [2.923, 2.923, -0.0], [0.0, -0.0, 3.983919], [2.923, 2.923, 3.983919], [2.954903, -0.149135, 1.991959], [-0.031903, 2.773865, 1.991959], [2.891097, 0.149135, 5.975878], [0.031903, 3.072135, 5.975878]]}}], "superlattice": {"thicknesses_A": {"PbZrO₃": 22.7, "SrSnO₃": 25.9}, "atoms_held": [1, 3, 6, 8, 11, 14, 17, 20, 23, 26, 29, 31, 34, 36, 39, 42, 45, 48, 51, 53, 56, 59, 63, 66, 70, 73, 76, 79, 82, 85, 89, 92, 95, 98, 102, 105, 108, 111, 115, 118], "structure_before_relaxing_A": {"symbols": ["O", "O", "O", "O", "O", "O", "O", "O", "O", "O", "O", "O", "O", "O", "O", "O", "O", "O", "O", "O", "O", "O", "O", "O", "O", "O", "O", "O", "O", "O", "O", "O", "O", "Zr", "Zr", "Zr", "Zr", "Zr", "Zr", "Zr", "Zr", "Zr", "Zr", "Zr", "Pb", "Pb", "Pb", "Pb", "Pb", "Pb", "Pb", "Pb", "Pb", "Pb", "Pb", "O", "O", "O", "O", "O", "O", "O", "O", "O", "O", "O", "O", "O", "O", "O", "O", "O", "O", "O", "O", "O", "O", "O", "O", "O", "O", "O", "O", "O", "O", "O", "O", "O", "O", "O", "O", "O", "O", "O", "Sn", "Sn", "Sn", "Sn", "Sn", "Sn", "Sn", "Sn", "Sn", "Sn", "Sn", "Sn", "Sn", "Sr", "Sr", "Sr", "Sr", "Sr", "Sr", "Sr", "Sr", "Sr", "Sr", "Sr", "Sr", "Sr"], "cell": [[5.846, 0.0, 0.0], [0.0, 5.846, 0.0], [0.0, 0.0, 48.606109]], "positions": [[1.268742, 1.652184, 48.293694], [1.268742, 1.652184, 7.945999], [1.268742, 1.652184, 16.204413], [4.191742, 1.270816, 8.570829], [4.191742, 1.270816, 16.829243], [1.654258, 4.575184, 48.293694], [1.654258, 4.575184, 7.945999], [1.654258, 4.575184, 16.204413], [4.577258, 4.193816, 8.570829], [4.577258, 4.193816, 16.829243], [0.409885, 0.046191, 2.064603], [0.409885, 0.046191, 10.323017], [0.409885, 0.046191, 18.581431], [2.513115, 2.969191, 2.064603], [2.513115, 2.969191, 10.323017], [2.513115, 2.969191, 18.581431], [1.268742, 1.652184, 4.441622], [1.268742, 1.652184, 12.700036], [1.268742, 1.652184, 20.95845], [4.191742, 1.270816, 3.816792], [4.191742, 1.270816, 12.075206], [4.191742, 1.270816, 20.33362], [1.654258, 4.575184, 4.441622], [1.654258, 4.575184, 12.700036], [1.654258, 4.575184, 20.95845], [4.577258, 4.193816, 3.816792], [4.577258, 4.193816, 12.075206], [4.577258, 4.193816, 20.33362], [5.436115, 5.799809, 6.19381], [5.436115, 5.799809, 14.452224], [3.332885, 2.876809, 6.19381], [3.332885, 2.876809, 14.452224], [3.332885, 2.876809, 22.710638], [-0.0, -0.0, 0.0], [-0.0, -0.0, 8.258414], [-0.0, -0.0, 16.516828], [2.923, 2.923, 8.258414], [2.923, 2.923, 16.516828], [-0.0, -0.0, 4.129207], [-0.0, -0.0, 12.387621], [-0.0, -0.0, 20.646035], [2.923, 2.923, 4.129207], [2.923, 2.923, 12.387621], [2.923, 2.923, 20.646035], [2.966443, 5.772913, 2.064603], [2.966443, 5.772913, 10.323017], [2.966443, 5.772913, 18.581431], [5.802557, 2.849913, 2.064603], [5.802557, 2.849913, 10.323017], [5.802557, 2.849913, 18.581431], [2.879557, 0.073087, 6.19381], [2.879557, 0.073087, 14.452224], [0.043443, 2.996087, 6.19381], [0.043443, 2.996087, 14.452224], [0.043443, 2.996087, 22.710638], [1.310975, 1.609451, 24.40476], [1.310975, 1.609451, 32.372597], [1.310975, 1.609451, 40.340434], [4.233975, 1.313549, 25.000436], [4.233975, 1.313549, 32.968273], [4.233975, 1.313549, 40.93611], [4.233975, 1.313549, 0.297838], [1.612025, 4.532451, 24.40476], [1.612025, 4.532451, 32.372597], [1.612025, 4.532451, 40.340434], [4.535025, 4.236549, 25.000436], [4.535025, 4.236549, 32.968273], [4.535025, 4.236549, 40.93611], [4.535025, 4.236549, 0.297838], [0.428044, 0.092719, 26.694557], [0.428044, 0.092719, 34.662394], [0.428044, 0.092719, 42.630231], [2.494956, 3.015719, 26.694557], [2.494956, 3.015719, 34.662394], [2.494956, 3.015719, 42.630231], [1.310975, 1.609451, 28.984354], [1.310975, 1.609451, 36.952191], [1.310975, 1.609451, 44.920028], [4.233975, 1.313549, 28.388679], [4.233975, 1.313549, 36.356516], [4.233975, 1.313549, 44.324353], [1.612025, 4.532451, 28.984354], [1.612025, 4.532451, 36.952191], [1.612025, 4.532451, 44.920028], [4.535025, 4.236549, 28.388679], [4.535025, 4.236549, 36.356516], [4.535025, 4.236549, 44.324353], [5.417956, 5.753281, 22.710639], [5.417956, 5.753281, 30.678476], [5.417956, 5.753281, 38.646313], [5.417956, 5.753281, 46.61415], [3.351044, 2.830281, 30.678476], [3.351044, 2.830281, 38.646313], [3.351044, 2.830281, 46.61415], [-0.0, -0.0, 24.702598], [-0.0, -0.0, 32.670435], [-0.0, -0.0, 40.638272], [2.923, 2.923, 24.702598], [2.923, 2.923, 32.670435], [2.923, 2.923, 40.638272], [2.923, 2.923, -0.0], [-0.0, -0.0, 28.686517], [-0.0, -0.0, 36.654354], [-0.0, -0.0, 44.622191], [2.923, 2.923, 28.686517], [2.923, 2.923, 36.654354], [2.923, 2.923, 44.622191], [2.954903, 5.696865, 26.694557], [2.954903, 5.696865, 34.662394], [2.954903, 5.696865, 42.630231], [5.814097, 2.773865, 26.694557], [5.814097, 2.773865, 34.662394], [5.814097, 2.773865, 42.630231], [2.891097, 0.149135, 22.710639], [2.891097, 0.149135, 30.678476], [2.891097, 0.149135, 38.646313], [2.891097, 0.149135, 46.61415], [0.031903, 3.072135, 30.678476], [0.031903, 3.072135, 38.646313], [0.031903, 3.072135, 46.61415]]}, "structure_after_relaxing_A": {"symbols": ["O", "O", "O", "O", "O", "O", "O", "O", "O", "O", "O", "O", "O", "O", "O", "O", "O", "O", "O", "O", "O", "O", "O", "O", "O", "O", "O", "O", "O", "O", "O", "O", "O", "Zr", "Zr", "Zr", "Zr", "Zr", "Zr", "Zr", "Zr", "Zr", "Zr", "Zr", "Pb", "Pb", "Pb", "Pb", "Pb", "Pb", "Pb", "Pb", "Pb", "Pb", "Pb", "O", "O", "O", "O", "O", "O", "O", "O", "O", "O", "O", "O", "O", "O", "O", "O", "O", "O", "O", "O", "O", "O", "O", "O", "O", "O", "O", "O", "O", "O", "O", "O", "O", "O", "O", "O", "O", "O", "O", "Sn", "Sn", "Sn", "Sn", "Sn", "Sn", "Sn", "Sn", "Sn", "Sn", "Sn", "Sn", "Sn", "Sr", "Sr", "Sr", "Sr", "Sr", "Sr", "Sr", "Sr", "Sr", "Sr", "Sr", "Sr", "Sr"], "cell": [[5.846, 0.0, 0.0], [0.0, 5.846, 0.0], [0.0, 0.0, 48.606109]], "positions": [[1.372027, 1.568329, 48.30626], [1.268742, 1.652184, 7.945999], [1.321856, 1.592772, 16.194177], [4.191742, 1.270816, 8.570829], [4.194994, 1.260686, 16.780879], [1.574831, 4.472644, 48.301533], [1.654258, 4.575184, 7.945999], [1.602501, 4.514749, 16.198272], [4.577258, 4.193816, 8.570829], [4.57852, 4.182474, 16.781364], [0.286994, -0.165677, 2.075032], [0.409885, 0.046191, 10.323017], [0.317982, -0.154547, 18.593142], [2.627323, 2.771377, 2.046215], [2.513115, 2.969191, 10.323017], [2.614935, 2.766643, 18.592459], [1.332081, 1.580468, 4.439341], [1.268742, 1.652184, 12.700036], [1.354314, 1.559955, 20.977587], [4.180186, 1.243741, 3.88094], [4.191742, 1.270816, 12.075206], [4.174859, 1.233175, 20.445751], [1.58752, 4.500645, 4.449979], [1.654258, 4.575184, 12.700036], [1.607922, 4.514239, 20.991538], [4.582513, 4.16816, 3.886398], [4.577258, 4.193816, 12.075206], [4.576091, 4.181752, 20.40177], [5.427671, 5.731339, 6.200597], [5.436115, 5.799809, 14.452224], [3.332064, 2.813657, 6.191447], [3.332885, 2.876809, 14.452224], [3.297537, 2.844477, 22.722363], [0.035815, 0.047394, 0.006496], [0.0, 0.0, 8.258414], [-0.001047, 0.045042, 16.503245], [2.923, 2.923, 8.258414], [2.924725, 2.964255, 16.503953], [0.000494, 0.055692, 4.15373], [0.0, 0.0, 12.387621], [0.011771, 0.049669, 20.674695], [2.92068, 2.977973, 4.14017], [2.923, 2.923, 12.387621], [2.921014, 2.9735, 20.67085], [2.997562, 6.105499, 2.042935], [2.966443, 5.772913, 10.323017], [2.979419, 6.099213, 18.606928], [5.770177, 3.191551, 2.042801], [5.802557, 2.849913, 10.323017], [5.786749, 3.185564, 18.591715], [2.886884, 0.18029, 6.186359], [2.879557, 0.073087, 14.452224], [0.036081, 3.106017, 6.184593], [0.043443, 2.996087, 14.452224], [0.094332, 3.074321, 22.737731], [1.321034, 1.594851, 24.422261], [1.310975, 1.609451, 32.372597], [1.311571, 1.609097, 40.336208], [4.225591, 1.303299, 25.027212], [4.233975, 1.313549, 32.968273], [4.235375, 1.311986, 40.932843], [4.211116, 1.301296, 0.228554], [1.604094, 4.52459, 24.410789], [1.612025, 4.532451, 32.372597], [1.61316, 4.531756, 40.33678], [4.517592, 4.247803, 25.048901], [4.535025, 4.236549, 32.968273], [4.536832, 4.235293, 40.932844], [4.53043, 4.204588, 0.239977], [0.43133, 0.092762, 26.701192], [0.428044, 0.092719, 34.662394], [0.43418, 0.093031, 42.620174], [2.488373, 3.012648, 26.703154], [2.494956, 3.015719, 34.662394], [2.494999, 3.015452, 42.624308], [1.311583, 1.606875, 28.989967], [1.310975, 1.609451, 36.952191], [1.316018, 1.606269, 44.911624], [4.234371, 1.311161, 28.397084], [4.233975, 1.313549, 36.356516], [4.232876, 1.306429, 44.316087], [1.613276, 4.531341, 28.990041], [1.612025, 4.532451, 36.952191], [1.617601, 4.530635, 44.910631], [4.536797, 4.232277, 28.397696], [4.535025, 4.236549, 36.356516], [4.541947, 4.227962, 44.316058], [5.438043, 5.758805, 22.72121], [5.417126, 5.751637, 30.681369], [5.417956, 5.753281, 38.646313], [5.457816, 5.765035, 46.591744], [3.351874, 2.828531, 30.681712], [3.351044, 2.830281, 38.646313], [3.355569, 2.834953, 46.603967], [-0.016234, -0.006682, 24.712983], [0.0, 0.0, 32.670435], [0.001351, -0.001012, 40.632856], [2.941145, 2.919364, 24.717506], [2.923, 2.923, 32.670435], [2.923836, 2.921714, 40.635511], [2.911371, 2.952769, 0.005842], [0.000104, -0.002701, 28.69147], [0.0, 0.0, 36.654354], [0.003652, -0.003223, 44.603962], [2.922992, 2.920518, 28.692215], [2.923, 2.923, 36.654354], [2.927199, 2.919236, 44.615441], [2.949911, 5.694582, 26.715348], [2.954903, 5.696865, 34.662394], [2.957207, 5.692493, 42.622338], [5.816447, 2.768789, 26.704621], [5.814097, 2.773865, 34.662394], [5.816915, 2.770978, 42.62069], [2.894616, 0.158416, 22.719006], [2.891838, 0.148423, 30.682661], [2.891097, 0.149135, 38.646313], [2.91661, 0.142861, 46.591575], [0.031372, 3.071054, 30.680878], [0.031903, 3.072135, 38.646313], [0.034404, 3.076369, 46.589647]]}}, "run_times": ["r²SCAN relaxation of a strained layer in the DFT code, 4 runs (20 atoms): 23 to 74 s each on 16 vCPUs (AMD EPYC).", "r²SCAN bands and permittivity of a strained layer in the DFT code, 2 runs (20 atoms): 73 to 106 s each on 16 vCPUs (AMD EPYC, Intel Xeon).", "r²SCAN, HSE06, dielectric-dependent hybrid and spin–orbit levels of a strained layer in the DFT code, 2 runs (20 atoms): 104 to 105 s each on 16 vCPUs (AMD EPYC).", "r²SCAN relaxation of the superlattice (120 atoms): 255 s on 16 vCPUs (AMD EPYC)."]}